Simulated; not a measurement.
{"film": "amorphous In–Ga–Zn oxide (In:Ga:Zn = 1:2:1)", "defect": "one H in an oxygen vacancy", "series": "Single H atoms in oxygen vacancies in amorphous In–Ga–Zn oxide (In:Ga:Zn = 1:2:1), from site to site", "method": "Plane-wave PAW DFT in our DFT code, at the one k-point (¼, ¼, ¼) and at the film's own fixed lattice. r²SCAN found the structures, with the middle of a smooth cutoff at 330 eV in the searches and then at 540 eV. HSE06, DD-PBE0 and HISS are single points at those structures, at 510 eV. DD-PBE0 has 1/ε∞ = 0.287 of exact exchange, by the film's calculated ε∞, and HISS is a double range-separated hybrid. An even number of electrons was relaxed without spin, and then tested for a lower magnetic state in r²SCAN, but in the hybrids only at saddles with a narrow gap. \"HSE06, relaxed\" is no single point, but has each structure converged again in HSE06. At each charge DFT relaxed starting structures about the site, and for a full shell that stayed there a learned potential proposed more. The lowest form at the site was taken, which needn't be the lowest in the cell. Where hops were searched, it then settled, step by step, into any lower minimum that it reaches with its electrons kept, either over less than 0.2 eV or, if that minimum is no hop away, by a way no higher than its lowest hop. Values are for the settled form unless they say otherwise. Only forms with the H on metal were searched, and a hydroxyl beside trapped electrons may lie lower. Further electrons count as the defect's if a metal within 4.2 Å of the H has a good share of them, so their trap may be a new bond beside it. Some starts at −1 moved metals or an O by 1 to 3 Å to make room for one, and how fast such a form arises is unknown. The learned potential followed up only the first round of those starts, and only where that gave a new or lower form. A formation energy has the Fermi level at the conduction edge, counts O from ½O₂ and H from ½H₂ at rest, and has Kumagai and Oba's correction for a charge's images. A level (q/q′) is the Fermi level at which those charges tie. Levels are counted from the same method's conduction edge in the perfect cell, with its atoms at rest, so a negative one is in the gap and a positive one in the band. That edge is at Γ, from a 2×2×2 mesh. Electrons that spread over more than a quarter of the atoms are the band's, and give no value. Atoms' shares and charges, lengths and harmonic wavenumbers are r²SCAN's. A free energy adds the ideal gas and three modes for each atom that comes or goes, and no other change in the film's vibrations or edges. To see whether the glass itself had relaxed, each full shell's form was undone, with any missing O put back in the best of up to 25 holes. A form one hop away wasn't, and may include such a gain. It's the end of one of the lowest few hops, and others may end lower. In, Ga and Zn count as bonded to O within 2.65, 2.35 and 2.5 Å, and to H within 2.45, 2.2 and 2.25. A bond to O is broken or made if it passes that by 0.15 Å on both sides. Coordinates are in Å from the O, the vacant site, the H or the middle of two H.", "film's_making": "The film is modelled by 8 cubic, periodic and stoichiometric cells of 171 atoms, with no surface and no hydrogen of their own. A learned potential cooled each from a melt, at 10 K/ps from 1,900 to 700 K, at no pressure. r²SCAN relaxed the cells to zero pressure, though a cube keeps a shear stress of about 1 GPa, and aged them: it put a vacancy (neutral, and +2) or a proton at each O, or a hydride beside each metal atom, relaxed, undid that and relaxed again, and kept any form that was over 0.04 eV lower with no O–O or metal–metal bond. A wider search can still find lower ones. A sputtered or ALD film isn't made so, and its structure may differ.", "known_errors": "At 34 sites r²SCAN's search was repeated with twice the effort and another seed. Of their 60 forms, 49 kept their energy within 0.05 eV. Seven came out lower, by up to 0.4 eV (about 30% of r²SCAN's gap), and four higher, by up to 0.75. Forms in five compositions were relaxed again in cells eight times as large, in r²SCAN at the lower cutoff and with no new search. Some bare vacancies then gave their electrons to the band, and fell by 0.4 to 1.5 eV (30% of r²SCAN's gap or more), so the small cell can hold forms that a film wouldn't. They were all three neutral ones whose filled level lay within 0.3 eV of the conduction edge, three of 13 from there to 0.7, and seven of nine at +1 within 0.6, but none of 13 deeper forms. With electrons kept at the defect, 39 levels moved by 0.05 eV (root mean square; 4% of that gap), and 81 formation energies by 0.06, but 20 others, in which more than five atoms move over 0.5 Å, by 0.18 (15%). At the same structures, 16 r²SCAN levels differed in VASP by 0.04 eV, and 40 formation energies by 0.07 (root mean squares; 3 and 5% of the gap). From each method's conduction edge, 29 levels lay on average 0.57 eV higher in r²SCAN than in the RPA with G₀W₀'s edge, and 0.40 higher in HSE06 (19 and 14% of G₀W₀'s gap). DD-PBE0's and HISS's differed from the RPA's by 2 and 5% of it (root mean squares), though their gaps are 17% wider. Those tests were made before starts that rearrange the film were added at −1. With about twice the starts, that form's energy then stayed within 0.05 eV at 11 of 16 sites, fell at two, by up to 0.7 eV (about half of r²SCAN's gap), and rose at three, by up to 0.5. In cells eight times as large, 20 forms with two electrons trapped beside one H were relaxed again too. Five of the nine whose filled level lay over r²SCAN's conduction edge or within 0.3 eV of it gave them to the band, but none of 11 deeper ones. With their electrons kept, their levels moved by 0.05 eV (root mean square; 3% of r²SCAN's gap). ", "lab_check": "We found no measured thermodynamic level or formation energy of this defect in an amorphous film, so those and their trends with composition are unchecked. In crystalline ZnO, r²SCAN makes H on an O site a shallow donor, as is observed. Five of hydrogen's harmonic wavenumbers in crystalline ZnO and In₂O₃ were 5.3% from measured ones in r²SCAN (root mean square, with the stretches' anharmonicity taken out), which just misses our bar of 5%. This defect's two were 8% low and 5% high. HSE06's gap of amorphous InGaZnO₄ is 21% under measured ones, and DD-PBE0's and HISS's are 8 to 9% over.", "cell": {"atoms": "In18 Ga36 Zn18 O99", "side_Å": 12.97, "film's_density_g/cm³": 5.66}, "site": "cell 4, site 81 (In3Ga), an O that was chosen at random, apart from its cell's others", "that_O_in_the_perfect_film": {"its_metals_(and_how_many_O_each_has)": "Ga at 1.89 Å (4 O), In at 2.14 Å (6 O), In at 2.18 Å (5 O), In at 2.47 Å (6 O)", "Bader_charge_e": -1.3, "electron's_potential_energy_over_the_mean_at_O_eV": -0.37, "atoms_within_3.5_Å_xyz": "O 0.00 0.00 0.00; Ga 1.19 -1.40 0.45; In -1.06 0.19 -1.86; In 0.51 2.11 0.27; In -1.10 -0.15 2.20; O 0.91 -1.05 2.30; O 0.12 1.66 2.33; O 0.59 -2.89 -0.29; O -1.95 2.01 -0.99; O 0.29 2.28 -1.88; O 2.17 0.27 -2.02; O 2.58 1.54 0.66; Zn 1.91 0.67 2.36; O -2.85 0.32 1.25; O -2.78 -0.95 -1.38; O -0.04 -1.15 -3.10; O 3.05 -1.30 0.44; O -1.79 -2.17 1.87"}, "cell's_gap_eV": {"r²SCAN": 1.41, "HSE06": 2.56, "DD-PBE0": 3.64, "HISS": 3.5, "HSE06, relaxed": 2.61}, "calculated_static_permittivity_in_the_correction": 12.2, "charges": [{"charge": "+1", "starting_structures": "29", "hydrogen_is": "H on metal", "hydrogen": [{"nearest_O_Å": 2.546, "its_metals": "In at 1.81 Å (4 O)", "Bader_charge_e": -0.44}], "from_the_chosen_site_Å": 0.65, "film's_change": {"furthest_move": "O by 1.62 Å", "move_over_0.5_Å": "18 O, 4 Ga and 3 In", "bonds_broken": "7 In–O, 4 Ga–O and 1 Zn–O", "bonds_made": "4 In–O, 5 Ga–O and 1 Zn–O"}, "atoms_within_3.5_Å_xyz": "H 0.00 0.00 0.00; In -0.96 0.45 -1.48; Ga 1.26 -1.47 1.06; O 0.66 -0.27 2.44; O 0.50 -2.61 -0.16; In -1.35 0.32 2.38; O 1.94 0.86 -1.82; O -1.79 1.91 1.16; O -2.86 0.06 -0.75; O -0.20 2.60 -1.50; O -0.09 -0.76 -2.93; O 2.93 -0.65 0.86; O -2.12 -1.49 1.89; O 2.17 2.29 0.65; In -0.03 3.19 0.70; Zn 1.81 1.36 2.37; Ga 1.76 -0.67 -2.85", "H's_wavenumbers_cm⁻¹": [1472, 665, 633], "formation_energy_eV": {"r²SCAN": 3.15, "HSE06": 3.08, "DD-PBE0": 3.56, "HISS": 3.7, "HSE06, relaxed": 3.11}, "of_which_the_images'_correction_in_r²SCAN_eV": 0.04, "a_lower_form_one_hop_away": {"hop": "from H on metal to a hydroxyl", "barrier_in_r²SCAN_eV": 0.93, "formation_energy_eV": {"r²SCAN": 2.99, "HSE06": 2.91, "DD-PBE0": 3.45, "HISS": 3.78, "HSE06, relaxed": 2.94}}, "to_add_for_a_free_energy_eV": {"note": "Those two gases can't be in equilibrium together. In H₂, water sets a far lower potential for O, which wasn't calculated."}}, {"charge": "0", "starting_structures": "11, of which 3 gave electrons to the conduction band", "hydrogen_is": "H on metal", "hydrogen": [{"nearest_O_Å": 2.687, "its_metals": "Ga at 1.58 Å (3 O)", "Bader_charge_e": -0.44}], "trapped_electrons": {"of_the_highest_filled_level": "In with 5 O has 31% (and gains 0.47 e)"}, "from_the_chosen_site_Å": 0.85, "film's_change": {"furthest_move": "O by 1.25 Å", "move_over_0.5_Å": "5 O", "bonds_broken": "2 In–O and 1 Ga–O", "bonds_made": "1 In–O and 2 Ga–O"}, "trapped_electrons'_Kohn–Sham_level_eV": {"r²SCAN": -0.09, "HSE06": -0.62, "DD-PBE0": -1.53, "HISS": -1.11, "HSE06, relaxed": -0.72}, "formation_energy_eV": {"r²SCAN": 4.4, "HSE06": 4.23, "DD-PBE0": 4.29, "HISS": 4.64, "HSE06, relaxed": 4.23}}, {"charge": "−1", "starting_structures": "82, of which 13 gave electrons to the conduction band, 3 trapped their charge elsewhere in the film and 1 went to another place or bonding", "hydrogen_is": "H on metal", "hydrogen": [{"nearest_O_Å": 2.697, "its_metals": "Ga at 1.55 Å (3 O)", "Bader_charge_e": -0.42}], "trapped_electrons": {"of_the_highest_filled_level": "In with 3 O has 35% (and gains 1.00 e)"}, "from_the_chosen_site_Å": 1.14, "film's_change": {"furthest_move": "O by 1.34 Å", "move_over_0.5_Å": "6 O", "bonds_broken": "4 In–O and 1 Ga–O", "bonds_made": "1 In–O, 2 Ga–O and 1 Zn–O"}, "atoms_within_3.5_Å_xyz": "H 0.00 0.00 0.00; Ga 0.96 -0.76 0.96; In -1.45 1.49 -1.66; O 1.76 1.29 -1.59; O -0.47 -0.10 -2.67; O 0.56 -0.11 2.72; O 0.75 -2.56 0.94; Ga 1.39 -0.30 -2.51; O 2.76 -0.27 1.02; O -3.00 0.21 -0.96; In -1.38 0.90 2.77; O -2.06 -1.08 2.34; In 0.03 3.22 0.82; O 2.04 -1.86 -1.88", "H's_wavenumbers_cm⁻¹": [1915, 620, 591], "trapped_electrons'_Kohn–Sham_level_eV": {"r²SCAN": -0.21, "HSE06": -0.78, "DD-PBE0": -1.7, "HISS": -1.26, "HSE06, relaxed": -0.79}, "formation_energy_eV": {"r²SCAN": 4.57, "HSE06": 4.14, "DD-PBE0": 3.75, "HISS": 4.24, "HSE06, relaxed": 4.11}, "of_which_the_images'_correction_in_r²SCAN_eV": 0.13, "to_add_for_a_free_energy_eV": {"note": "Those two gases can't be in equilibrium together. In H₂, water sets a far lower potential for O, which wasn't calculated."}}], "level_(+1/−1)_from_the_conduction_edge_eV": {"r²SCAN": 0.71, "HSE06": 0.53, "DD-PBE0": 0.1, "HISS": 0.27, "HSE06, relaxed": 0.5}, "that_level_with_the_lower_forms_one_hop_away_eV": {"r²SCAN": 0.79, "HSE06": 0.61, "DD-PBE0": 0.15, "HISS": 0.23, "HSE06, relaxed": 0.59}, "stable_charge_at_the_conduction_edge,_before_any_hop": {"r²SCAN": "+1", "HSE06": "+1", "DD-PBE0": "+1", "HISS": "+1", "HSE06, relaxed": "+1"}, "those_methods_agree_on_it": true, "formation_energy_of_this_site's_vacancy_with_no_H,_before_any_settling_elsewhere,_by_charge_eV": {"+2": {"r²SCAN": 3.33, "HSE06": 3.66, "DD-PBE0": 4.67, "HISS": 4.95, "HSE06, relaxed": 3.71}, "0": {"r²SCAN": 3.65, "HSE06": 3.42, "DD-PBE0": 3.51, "HISS": 3.93, "HSE06, relaxed": 3.37}}, "energy_of_filling_it_from_H₂,_for_each_H,_with_electrons_at_the_conduction_edge_eV": {"from charge 0 to +1": {"r²SCAN": -0.5, "HSE06": -0.34, "DD-PBE0": 0.04, "HISS": -0.23, "HSE06, relaxed": -0.26}, "from charge +2 to +1": {"r²SCAN": -0.18, "HSE06": -0.58, "DD-PBE0": -1.11, "HISS": -1.25, "HSE06, relaxed": -0.6}}, "notes": ["At charge +1, the film doesn't go back once the defect is undone, but in r²SCAN stays 0.34 eV over where it began.", "At charge 0, in r²SCAN, the highest filled level lies over the conduction edge or within 0.6 eV of it, so in a larger cell the band may take its electrons.", "At charge −1, in r²SCAN, the highest filled level lies over the conduction edge or within 0.3 eV of it, so in a larger cell the band may take its electrons.", "At charge −1, the film doesn't go back once the defect is undone, but in r²SCAN stays 0.20 eV over where it began."], "note_on_the_runs": "A run of rough relaxations has up to four, with the time of all and the steps of the longest.", "run_times": ["rough r²SCAN relaxations of a search, in our DFT code, 39 runs (171 atoms): 57 to 809 s each on 8 vCPUs (AMD EPYC, Intel Xeon).", "relaxations with a learned potential, and not DFT, 2 runs (171 atoms): 7 s each on one shared H100.", "rough r²SCAN relaxations of a search, in our DFT code, 23 runs (171 atoms): 175 to 3,524 s each on 4 vCPUs (AMD EPYC, Intel Xeon).", "r²SCAN relaxation and single point, in our DFT code, 5 runs (171 atoms): 242 to 449 s each on 8 vCPUs (AMD EPYC).", "single points in HSE06, DD-PBE0, HISS, with the search for lower states, in our DFT code, 4 runs (171 atoms): 38 to 173 s each on one H200.", "HSE06 relaxation and single point, in our DFT code, 4 runs (171 atoms): 22 to 62 s each on one H200.", "r²SCAN force constants by finite differences, in our DFT code, 3 runs (171 atoms): 224 to 288 s each on 8 vCPUs (AMD EPYC).", "the molecule O₂ in each method, in our DFT code (2 atoms): 88 s on one H200.", "the molecule H₂ in each method, in our DFT code (2 atoms): 43 s on one H200.", "rough r²SCAN relaxations of a search, in our DFT code (171 atoms): 12 s on one H200.", "r²SCAN relaxation and single point, in our DFT code (171 atoms): 13 s on one H200.", "single points in r²SCAN, HSE06, DD-PBE0, HISS, with the search for lower states, in our DFT code (171 atoms): 143 s on one H200.", "single points in HSE06, with the search for lower states, in our DFT code (171 atoms): 35 s on one H200."]}